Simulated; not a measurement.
{"formula": "ZrMo2O8", "space_group": "C2/m", "property": "phonon-limited carrier mobility", "of": {"carriers": "holes"}, "method": {"name": "Iterated Boltzmann equation with all phonons and electron–phonon matrix elements in PBEsol at the structure given, dipoles and quadrupoles included, on bands that our own script fitted to HSE06's, without spin–orbit coupling", "program": "ABINIT 10.8.3, and our DFT code for HSE06's bands"}, "notes": ["The conductivity mass is the harmonic mean over three axes.", "Values without an axis are means over directions.", "The remaining notes are on the crystal's structure and ground state.", "In a wide-gap oxide of Ti, V, Nb, Ta, Mo or W, the gap in r²SCAN+rVV10 is typically 0 to 15% below the measured edge of absorption, by our tests."], "caution": "Some of these results are doubtful; see the notes after them.", "structure": {"cell": {"a": 9.713, "b": 6.024, "c": 5.384, "beta": 94.35}, "sites": [["Zr", "2a", 0, 0, 0], ["Mo", "4i", 0.3452, 0, 0.3171], ["O", "4i", 0.1612, 0, 0.2839], ["O", "4i", 0.3882, 0, 0.6324], ["O", "8j", 0.107, 0.2446, 0.8243]], "relaxed_in": "r²SCAN+rVV10", "starting_structure": "a calculated one from the Materials Project"}, "values": {"drift_mobility_300K_cm2_per_V_s": 3.7, "principal_drift_mobility_300K_cm2_per_V_s": [3.0, 3.2, 4.8], "weighted_mobility_300K_cm2_per_V_s": 29, "diffusion_coefficient_300K_cm2_per_s": 0.096, "momentum_relaxation_time_300K_fs": 5.8, "acoustic_branches_share_of_resistance_to_nearest_5_percent": null, "conductivity_mass_300K_in_electron_masses": 2.8, "principal_conductivity_mass_300K_in_electron_masses": [1.7, 3.8, 4.4], "density_of_states_mass_of_all_valleys_300K_in_electron_masses": 4.0, "effective_density_of_states_300K_1e19_per_cm3": 20, "modelled_seebeck_coefficient_at_1e18_per_cm3_300K_microvolt_per_K": 630, "modelled_highest_power_factor_300K_microwatt_per_cm_K2": 3.7, "electronic_permittivity": 4.0, "static_permittivity": 18.8, "highest_phonon_energy_meV": 124}, "ground_state": {"method": "r²SCAN+rVV10", "program": "our DFT code", "energy_above_hull_meV_per_atom": 26, "magnetic_order": "none"}, "notes_on_the_results": {"notes": ["The mobility isn't shown to be converged with the carriers' mesh of wavevectors.", "At their thermal speed the carriers would travel less than 0.5 nm between collisions, so transport in bands, which the calculation assumes, doesn't hold.", "The holes lie in two valleys near k = (0, 0.25, 0) in the cell's reciprocal vectors. The band's next maximum is 0.18 eV further from the gap, in two valleys near k = (0.8, 0, 0.35) in the cell's reciprocal vectors. The valleys' places and number are PBEsol's.", "The acoustic phonons (the three lowest branches) cause about 5% of the resistance, as found by a run with them alone.", "The permittivities are PBEsol's, with its gap widened by 1.38 eV, as much as HSE06 widens it between PBEsol's edges. 1/ε∞ − 1/ε₀, together with the polar phonons' energy, sets how strongly those of long wavelength scatter. At shorter wavelengths the scattering keeps more of PBEsol's own screening.", "The Seebeck coefficient and the power factor are from a model with these carriers alone, in which the conductivity is a power of the energy, fitted to the Boltzmann equation's solution. The power factor is the highest within the doping that the model covers, at about 3 × 10²⁰ per cm³. The model leaves out scattering by dopants, screening by their carriers, and phonon drag. In our tests on 19 samples of seven crystals, within the doping that it covers, it gave 0.3 to 1.4 times the measured Seebeck coefficients, and typically 0.8 times. It gave 1.2 to 6 times four measured power factors. Whether a crystal with so wide a gap can be doped that far isn't calculated.", "With PBEsol's own bands (conductivity mass 3.3 mₑ) and electronic permittivity (4.6), the mobility would be about 0.8 times as high. With a third as many wavevectors for the carriers, the mobility is 43% higher, so the value isn't converged. That is for the mean. The coarser mesh gives principal values of 4.4, 5.3 and 6, so the mobility isn't converged in at least one direction. That coarser mesh, or one like it, gave the acoustic phonons' share and the values on PBEsol's own bands, which may be far off, so the share isn't among the values.", "The holes are so heavy that they may be trapped as polarons and hop. Their mobility would then be far lower than this.", "So large a static permittivity rests on soft harmonic phonons, in a functional that didn't relax the structure, and may be far off. Seven such crystals got 0.5 to 4.7 times their measured values, and typically 1.2 times.", "The remaining notes are on the crystal's structure and ground state.", "The crystal's relaxation moved far from the starting structure.", "The crystal lies 26 meV per atom above another structure of this formula, a measured one (COD 1540280) in space group C2/c."], "on_the_method": {"known_error": "It leaves out defects, dopants, polarons and two-phonon scattering, and our tests, in which ten mobilities came out 0.7 to 3.2 times those measured, had no carriers as slow as these."}}, "run_times": {"this_property": ["ABINIT, PBEsol search for band valleys with its ground state (11 atoms): 18 min on 32 vCPUs (AMD EPYC).", "ABINIT, PBEsol DFPT electron–phonon coupling with its ground state and iterative Boltzmann mobilities (11 atoms, 3×3×3 q-mesh, k-meshes up to 8×8×16 near the band edge): 3.8 h on 60 vCPUs (AMD EPYC)."]}}